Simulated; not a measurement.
{"formula": "ScZrGa", "space_group": "I4mm", "property": "electric field gradients and quadrupole couplings", "method": {"name": "r²SCAN", "program": "dft", "known_error": "In our tests on 74 crystals, 83 quadrupole couplings of various elements lay typically 10% from the measured ones, and within 25% four times in five, though small ones can be far off."}, "notes": ["The gradients are for atoms at rest. Vzz is the tensor's principal value of largest size. A coupling is the size of eQVzz/h, for the isotope's tabulated quadrupole moment Q (Stone, IAEA, INDC(NDS)-0833, 2021)."], "caution": "Some of these results are doubtful; see the notes after them.", "values": {"sites": {"Sc": {"Vzz_1e21_V_per_m2": -0.85, "asymmetry": 0.0, "isotope": "45Sc", "quadrupole_coupling_size_MHz": 4.5, "highest_NQR_line_MHz": 0.965}, "Zr": {"Vzz_1e21_V_per_m2": 2.11, "asymmetry": 0.0, "isotope": "91Zr", "quadrupole_coupling_size_MHz": 8.97, "highest_NQR_line_MHz": 2.69}, "Ga": {"Vzz_1e21_V_per_m2": -5.64, "asymmetry": 0.0, "Vzz_axis": "along c", "isotope": "69Ga", "quadrupole_coupling_size_MHz": 23.3, "highest_NQR_line_MHz": 11.7}}}, "structure": {"cell": {"a": 3.23, "c": 11.816}, "sites": [["Sc", "2a", 0, 0, 0], ["Zr", "2a", 0, 0, 0.3127], ["Ga", "2a", 0, 0, 0.6558]], "relaxed_in": "r²SCAN", "starting_structure": "a calculated one from the Alexandria database"}, "ground_state": {"method": "r²SCAN", "program": "dft", "energy_above_hull_meV_per_atom": 120, "magnetic_order": "none"}, "notes_on_the_results": {"notes": ["By Löwdin's projections, Ga's p orbital along the axis of Vzz holds 0.98 electrons, and the two across it 0.77 each on average. These counts move charge from anions to cations, so they compare only between sites with like neighbours, and to about 0.03 electron. In our tests such counts followed large changes of a gradient, but not always those of about 10%.", "At Sc and Zr, a coarser mesh of k-points may change the gradient by up to a quarter, or by 0.04 × 10²¹ V/m² where it is small."]}, "run_times": {"this_property": ["r²SCAN single point with electric field gradients (3 atoms, 18,000 k-points): 23 s on 16 vCPUs (Intel Xeon).", "r²SCAN single point with electric field gradients (3 atoms, 6,561 k-points): 37 s on 4 vCPUs (Intel Xeon).", "r²SCAN single point (3 atoms, 3,200 k-points): 17 s on 4 vCPUs (Intel Xeon).", "Together these used 9.7 vCPU-minutes."]}}